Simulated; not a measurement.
{"formula": "ZrNiSn", "space_group": "F-43m", "property": "the formation energy and the cohesive energy", "method": {"name": "the RPA on formation and cohesion, starting from the crystal as relaxed in r²SCAN", "program": "VASP 6.6.1", "as_run": ["VASP calculated the energy by the RPA, with exact exchange, on r²SCAN's orbitals, for the structure that r²SCAN relaxed, and moved no atom."], "by_quantity": ["formation energy: RPA; from hcp Zr and white Sn", "cohesive energy: RPA"], "in_general": "Exact exchange plus correlation in the random-phase approximation (RPA), on r²SCAN's orbitals, for the relaxed crystal, its elements and most free atoms, without vibrations. It takes metals and magnets. In our tests it missed 41 measured formation enthalpies by 0.05 eV per atom on average, and r²SCAN by 0.07. Twelve light insulators' cohesive energies were 0.1 to 0.4 eV per atom below the measurements in Goldzak et al. (2022). VASP gives the exchange and correlation energies. In a second check, our DFT code repeats them for the crystal and most elements, but no free atom. Our own scripts combine and extrapolate runs with several cutoffs, k-meshes, boxes and frozen cores.", "caveats": ["The error is judged from the changes with the k-mesh and from tests against a second program. The cohesive energy's error also has an allowance for the free atoms, which is largest, and partly a guess, for an open d shell. Both errors leave out the RPA's own error.", "The RPA's orbitals, r²SCAN's and not PBEsol's, were chosen here partly because they matched measured energies and volumes slightly better, in tests that may have included this crystal."]}, "notes": ["VASP calculated the energy by the RPA, with exact exchange, on r²SCAN's orbitals, for the structure that r²SCAN relaxed, and moved no atom.", "The error is judged from the changes with the k-mesh and from tests against a second program. The cohesive energy's error also has an allowance for the free atoms, which is largest, and partly a guess, for an open d shell. Both errors leave out the RPA's own error. Between two forms of one formula the elements cancel, which usually leaves an error of 0.01 to 0.025 eV per atom. The calculations went as far as 125 k-points for ZrNiSn."], "values": {"formation_energy_by_the_RPA_in_eV_per_atom": "-0.78 (from hcp Zr and white Sn)", "cohesive_energy_by_the_RPA_in_eV_per_atom": 5.28}, "structure": {"cell": {"a": 6.114}, "sites": [["Zr", "4a", 0, 0, 0], ["Ni", "4c", 0.25, 0.25, 0.25], ["Sn", "4b", 0.5, 0.5, 0.5]], "relaxed_in": "r²SCAN", "starting_structure": "a calculated one from the Materials Project"}, "notes_on_the_results": {"notes": ["Formation energy by the RPA: −0.78 ± 0.04 eV per atom, from hcp Zr (space group P6_3/mmc), ferromagnetic fcc Ni (space group Fm-3m) and white Sn (space group I4_1/amd), whose energies were found beforehand. r²SCAN makes the moments of metallic Ni too large, so the magnetic part of its energy is the RPA's on PBEsol's orbitals, which in VASP changes the metal's energy by only 0.001 eV for each Ni atom. Solid Zr, Ni and Sn are as r²SCAN+rVV10 relaxed them.", "r²SCAN itself gives a formation energy of −0.754 eV per atom, from ω-Zr (space group P6/mmm, lower in r²SCAN than its usual form) and grey Sn (space group Fd-3m). From the RPA's forms of the elements it would give about −0.80.", "Cohesive energy by the RPA: 5.28 ± 0.23 eV per atom, from free atoms, without zero-point motion. For comparison, it gives 5.9 ± 0.3 for hcp Zr, 4.3 ± 0.6 for ferromagnetic fcc Ni and 3.28 for white Sn, in eV per atom.", "r²SCAN itself gives a cohesive energy of 5.29 eV per atom. On the same structure as the RPA, exact exchange alone gives 0.6 eV per atom. All of these leave out spin–orbit coupling, which lowers a free atom of Sn, whose shell is open. That alone would make a measured cohesive energy lower, by up to about 0.17 eV per atom."], "on_the_method": {"uncertainty_of_the_calculation": {"formation energy": "0.04 eV per atom", "cohesive energy": "0.23 eV per atom"}}}, "run_times": {"this_calculation": ["Choice of k-meshes: 2 s on 4 vCPUs (Intel Xeon).", "VASP, r²SCAN ground state, 4 runs (3 atoms): from 14 s (5×5×5 k-mesh) to 28 s (864 k-points) on 16 vCPUs, summing to 83 s.", "VASP, RPA@r²SCAN total energy with its ground state (3 atoms, 3×3×3 k-mesh, 460 eV cutoff, all bands, 307 eV response cutoff): 7.0 min on 16 vCPUs (AMD EPYC).", "VASP, EXX@r²SCAN energy with its ground state, 2 runs (3 atoms, 3×3×3 k-mesh): 26 to 37 s each on 16 vCPUs.", "VASP, RPA@r²SCAN total energy at reduced cutoffs with its ground state, 3 runs (3 atoms, 380 eV cutoff, bands to 220 eV, 150 eV response cutoff): from 46 s (3×3×3 k-mesh) to 7.6 min (5×5×5 k-mesh) on 16 vCPUs (AMD EPYC), summing to 12 min.", "Together these used 5.6 vCPU-hours."]}}